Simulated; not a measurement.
{"formula": "Cs3YAc2S6", "space_group": "C2/m", "property": "band gap", "method": {"name": "HSE06, without phonons or spin–orbit coupling, but for the values that name the coupling", "program": "dft", "known_error": "In our tests on 150 semiconductors to which it gave 1 to 4 eV, HSE06 missed the measured gap by 0.3 eV on average, and was up to about 1 eV too narrow in ionic ones."}, "notes": ["HSE06's band edges were sought on its k-mesh, at points where the ground state's bands lie at or near their edges, and where its own levels pointed to a narrower gap. So a place that symmetry doesn't fix is usually taken from those bands, and is only rough.", "The change that spin–orbit coupling makes to the gap is from HSE06 made self-consistent with it.", "In our tests on 16 gaps under 4 eV, HSE06 with the coupling was 0.2 eV narrower than measured on average, and it can be 1 eV narrower in an ionic crystal.", "Coordinates of k are in the reciprocal axes of the conventional cell."], "structure": {"cell": {"a": 7.489, "b": 12.966, "c": 8.43, "beta": 107.23}, "sites": [["Cs", "2a", 0, 0, 0], ["Cs", "4g", 0, 0.3312, 0], ["Y", "2d", 0, 0.5, 0.5], ["Ac", "4h", 0, 0.1665, 0.5], ["S", "4i", 0.2502, 0, 0.6912], ["S", "8j", 0.2201, 0.3432, 0.6899]], "relaxed_in": "r²SCAN+rVV10", "starting_structure": "a calculated one from the Alexandria database"}, "values": {"band_gap_eV": 3.42, "gap_type": "indirect", "valence_top_at": "Γ", "conduction_bottom_at": "zone-boundary point k = (0, 1, 0)", "least_direct_gap_eV": 3.54, "least_direct_gap_at": "near k = (0.53, 0.36, −0.48)", "band_gap_with_spin_orbit_eV": 3.34, "least_direct_gap_with_spin_orbit_eV": 3.44}, "ground_state": {"method": "r²SCAN+rVV10", "program": "dft", "energy_above_hull_meV_per_atom": 16, "band_gap_eV": 2.81, "band_gap_with_spin_orbit_eV": 2.75, "magnetic_order": "none"}, "run_times": {"this_property": ["HSE06 single point with band energies (12 atoms, 3×3×3 k-mesh, bands at 8 k-points): 21 s on 32 vCPUs (Intel Xeon).", "HSE06 single point with band energies (12 atoms, 12 k-points, bands at 1 k-point): 18 s on 16 vCPUs (Intel Xeon).", "HSE06+SOC single point with band energies (12 atoms, 12 k-points, bands at 1 k-point): 4.5 min on 32 vCPUs (Intel Xeon).", "Together these used 2.6 vCPU-hours."]}}